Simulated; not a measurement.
{"formula": "RbTlPu2Cl8", "space_group": "P2/m", "property": "effective masses", "method": {"name": "r²SCAN+rVV10 without spin–orbit coupling or phonons, as the bare bands' conductivity masses, averaged over each edge's carriers at 300 K", "program": "The DFT code and BoltzTraP2 26.3.1"}, "notes": ["A carrier's mass is the harmonic mean over directions.", "The distance to the next band is the least at one k-point, among the states within 0.1 eV of the edge.", "The moments are held in their order, which a real crystal may have lost at 300 K. Another order, even of nearly the same energy, can halve or double a heavy mass.", "Values are capped at 50 mₑ. A heavier mass is only rough, and the interpolation's noise can make it far too light.", "In reality an actinide's 5f bands are much changed by spin–orbit coupling and by correlation, which are left out, so the figures for any edge that is made of them are only a rough guide.", "Coordinates of k are in the reciprocal axes of the conventional cell.", "The remaining notes are on the crystal's structure and ground state.", "A partly filled 5f shell has several states in r²SCAN, and a calculation can end in one that is up to 0.1 eV per atom above the lowest, with another gap and another ranking of the magnetic orders.", "r²SCAN puts the filled 5f levels of plutonium too high and the empty ones too low, so the real gap may be much wider than r²SCAN's, as it was by 1.5 to 2 eV in our tests of three dioxides.", "With spin–orbit coupling a gap in r²SCAN+rVV10 is usually too narrow, so it needn't be nearer the real one than the gap without.", "r²SCAN+rVV10 can choose the wrong magnetic order, or give one to a crystal that really has none."], "caution": "Some of these results are doubtful; see the notes after them.", "structure": {"cell": {"a": 6.011, "b": 8.586, "c": 7.705, "beta": 89.07}, "sites": [["Rb", "1a", 0, 0, 0], ["Tl", "1b", 0, 0.5, 0], ["Pu", "2l", 0.5, 0.2513, 0.5], ["Cl", "2m", 0.2528, 0, 0.6215], ["Cl", "2n", 0.2504, 0.5, 0.6241], ["Cl", "4o", 0.2811, 0.2548, 0.2032]], "relaxed_in": "r²SCAN+rVV10", "starting_structure": "a calculated one from the Alexandria database"}, "values": {"electron_mass_mₑ": "over 50", "electron_masses_by_direction_mₑ": {"along b": 30, "at 5° from [10−1]": "over 50", "at 9° from [101]": "over 50"}, "electron_density_of_states_mass_mₑ": 22, "effective_density_of_conduction_states_at_300_K_per_cm3": 2.5e+21, "conduction_bottom_at": "zone-boundary point k = (0.5, 0, 0.5)", "distance_to_the_next_conduction_band_of_its_spin_eV": 0.16, "hole_mass_mₑ": "over 50", "hole_masses_by_direction_mₑ": {"along a": "over 50", "along c": "over 50", "along b": "over 50"}, "hole_density_of_states_mass_mₑ": 30, "effective_density_of_valence_states_at_300_K_per_cm3": 4.1e+21, "valence_top_at": "zone-boundary point k = (0, 0.5, 0)", "distance_to_the_next_valence_band_of_its_spin_eV": 0.09}, "ground_state": {"method": "r²SCAN+rVV10", "program": "dft", "energy_above_hull_meV_per_atom": 107, "magnetic_order": "antiferromagnetic"}, "notes_on_the_results": {"notes": ["The conduction band comes within 0.02 eV of its bottom at Γ too.", "Electrons, whose edge lies at the zone-boundary point k = (0.5, 0, 0.5): 30.4 mₑ along b, 310 at 5° from [10−1] and 2200 at 9° from [101], with a harmonic mean of 82. Their band comes within 0.02 eV of that edge at Γ, where the gap counts as direct. Their density-of-states mass, with all bands and valleys, is 21.5 mₑ. At the edge's own wavevector, the next band of its spin lies 0.23 eV higher. Among the states within 0.1 eV of the edge, that vertical distance falls to about 0.16 eV.", "The valence band comes within 0.02 eV of its top at Γ too.", "Holes, whose edge lies at the zone-boundary point k = (0, 0.5, 0): 340 mₑ along a, 7800 along c and 17000 along b, with a harmonic mean of 970. Their band comes within 0.02 eV of that edge at Γ, where the gap counts as direct. Their density-of-states mass, with all bands and valleys, is 29.7 mₑ. At the edge's own wavevector, the next band of its spin lies 0.13 eV lower. Among the states within 0.1 eV of the edge, that vertical distance falls to about 0.09 eV.", "The gap of these bands, 1.10 eV, is well under HSE06's, 3.59, so their edges may be other states than the real ones, or have other shapes.", "The remaining notes are on the crystal's structure and ground state.", "The ground state's moments on plutonium are the spins alone, without the orbital moments that spin–orbit coupling brings. The real moments on plutonium, and their order, may be quite different, or they may vanish."], "on_the_method": {"known_error": "We have no test on magnets or on bands as narrow as its electrons' and holes', whose masses depend strongly on the functional, and whose real carriers often hop as small polarons."}}, "run_times": {"this_property": ["r²SCAN+rVV10 single point with band energies, 5 runs (12 atoms, 108 k-points, spin-polarised): from 1.7 min (bands at 1 k-point) to 4.8 min (bands at 320 k-points) on 16 vCPUs (Intel Xeon), summing to 14 min.", "BoltzTraP2, band interpolation and Boltzmann transport (12 atoms, 12 bands, 48 irreducible k-points): 4 s on 4 vCPUs (AMD EPYC).", "Together these used 3.7 vCPU-hours."]}}